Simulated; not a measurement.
{"formula": "Cu3AsS4", "space_group": "I-42m", "property": "phonon spectrum", "method": {"name": "harmonic phonons by finite displacements in r²SCAN", "program": "The DFT code for the forces and phonopy 4.13 for the interpolation, with our own scripts for the force constants and sums", "known_error": "In our tests on crystals that r²SCAN makes metals without moments, the entropy at 298 K was typically 2% from the measured one and at worst 13% too low (13 crystals), the highest optical frequency at Γ, without any longitudinal shift, typically 4% and at worst 14% (14), and the zone's boundary wasn't tested."}, "notes": ["The force constants are from frozen waves at 4 distinct wavevectors, on a superlattice that is at least 10 Å across.", "The electrons are smeared by 0.15 eV, which weakens any anomaly that comes from the Fermi surface.", "The sums over the modes are given whether or not the crystal survives to each temperature, and leave out anharmonicity, thermal expansion and the electrons' part.", "The k-points can move a metal's low modes far: in our tests a denser mesh raised one by half in one metal, and made a large imaginary one real in another.", "An instability that the Fermi surface causes between the calculated wavevectors could be missed, as could a weak one to a uniform strain.", "The Debye temperature is that of a Debye spectrum with the same mean frequency, and can lie far from the usual one, which rests on the sound waves.", "The dispersion's lines are in the reciprocal axes of the conventional cell, and run from Γ up to the wave that doubles the primitive cell. A point with * is interpolated, which is least sure for the lowest branches, and can make a real mode imaginary.", "Wavevectors q are in the reciprocal axes of the conventional cell.", "The remaining notes are on the crystal's structure and ground state.", "r²SCAN puts Cu's and Ag's filled d levels too high, so such a compound's gap is typically 0.6 to 1.1 eV too narrow, and can close."], "caution": "Some of these results are doubtful; see the notes after them.", "values": {"has_imaginary_modes": false, "highest_frequency_cm-1": 350, "optical_frequencies_at_gamma_cm-1": [75, 75, 89, 107, 107, 109, 157, 157, 172, 252, 252, 252, 272, 276, 276, 294, 311, 313, 313, 323, 331], "frequencies_at_zone_boundary_cm-1": {"q = (1/2, 1/2, 0)": [62, 66, 71, 71, 71, 83, 87, 105, 143, 150, 153, 159, 252, 252, 260, 264, 265, 276, 297, 307, 314, 331, 335, 338], "q = (0, 0, 1)": [64, 64, 74, 74, 76, 96, 96, 98, 131, 142, 160, 160, 241, 256, 256, 268, 268, 279, 301, 306, 323, 327, 327, 350], "q = (1/2, 0, 1/2)": [68, 70, 77, 78, 84, 99, 106, 113, 133, 145, 156, 162, 240, 266, 270, 273, 280, 280, 292, 294, 301, 318, 335, 344]}, "dispersion_cm-1": {"(ζ, 0, 0)": {"ζ = 0": [0, 0, 0, 75, 75, 89, 107, 107, 109, 157, 157, 172, 252, 252, 252, 272, 276, 276, 294, 311, 313, 313, 323, 331], "ζ = 1/4*": [44, 51, 74, 77, 80, 87, 102, 105, 114, 156, 156, 169, 244, 252, 260, 276, 280, 286, 293, 297, 312, 317, 328, 331], "ζ = 1/2*": [67, 73, 75, 76, 87, 100, 104, 114, 128, 152, 153, 163, 240, 266, 267, 276, 281, 283, 289, 291, 303, 322, 334, 343], "ζ = 3/4*": [65, 70, 76, 78, 79, 97, 99, 104, 135, 146, 157, 161, 242, 261, 265, 270, 271, 279, 291, 298, 315, 325, 340, 345], "ζ = 1": [64, 64, 74, 74, 76, 96, 96, 98, 131, 142, 160, 160, 241, 256, 256, 268, 268, 279, 301, 306, 323, 327, 327, 350]}, "(ζ, ζ, 0)": {"ζ = 0": [0, 0, 0, 75, 75, 89, 107, 107, 109, 157, 157, 172, 252, 252, 252, 272, 276, 276, 294, 311, 313, 313, 323, 331], "ζ = 1/8*": [31, 34, 57, 75, 79, 88, 104, 105, 113, 156, 158, 170, 247, 251, 255, 273, 282, 282, 293, 302, 311, 322, 324, 329], "ζ = 1/4*": [53, 63, 74, 78, 83, 95, 97, 105, 115, 152, 157, 167, 243, 255, 258, 267, 281, 290, 292, 301, 309, 325, 328, 331], "ζ = 3/8*": [62, 72, 73, 74, 78, 85, 89, 105, 133, 150, 155, 162, 247, 256, 262, 263, 267, 279, 298, 308, 312, 327, 333, 337], "ζ = 1/2": [62, 66, 71, 71, 71, 83, 87, 105, 143, 150, 153, 159, 252, 252, 260, 264, 265, 276, 297, 307, 314, 331, 335, 338]}, "(0, 0, ζ)": {"ζ = 0": [0, 0, 0, 75, 75, 89, 107, 107, 109, 157, 157, 172, 252, 252, 252, 272, 276, 276, 294, 311, 313, 313, 323, 331], "ζ = 1/4*": [24, 24, 40, 75, 75, 87, 106, 106, 108, 158, 158, 170, 247, 252, 252, 275, 275, 280, 295, 305, 315, 315, 323, 336], "ζ = 1/2*": [44, 44, 75, 75, 76, 83, 102, 102, 107, 159, 159, 164, 242, 253, 253, 273, 273, 290, 296, 298, 320, 320, 323, 343], "ζ = 3/4*": [59, 59, 74, 74, 78, 96, 98, 98, 115, 153, 160, 160, 241, 255, 255, 270, 270, 283, 300, 302, 323, 325, 325, 348], "ζ = 1": [64, 64, 74, 74, 76, 96, 96, 98, 131, 142, 160, 160, 241, 256, 256, 268, 268, 279, 301, 306, 323, 327, 327, 350]}}, "density_of_states": {"bin_width_cm-1": 20, "percent_of_modes": [0, 0, 2, 16, 9, 8, 3, 9, 4, 0, 0, 0, 8, 13, 10, 7, 9, 3]}, "mean_frequency_cm-1": 198, "mean_frequency_by_element_cm-1": {"Cu": 120, "As": 192, "S": 257}, "debye_temperature_of_the_mean_frequency_K": 379, "widest_gap_cm-1": 68, "branch_groups": [{"branches": 12, "range_cm-1": [0, 172], "kinetic_energy_percent": {"Cu": 66, "S": 17, "As": 16}}, {"branches": 12, "range_cm-1": [240, 350], "kinetic_energy_percent": {"S": 83}}], "zero_point_energy_meV_per_atom": 36.7, "vibrational_free_energy_meV_per_atom": {"50 K": 36, "100 K": 33, "200 K": 15, "298 K": -12, "600 K": -139, "1000 K": -365}, "vibrational_entropy_J_per_K_mol_atoms": {"50 K": 3.5, "100 K": 10.4, "200 K": 22.5, "298 K": 31.3, "600 K": 47.9, "1000 K": 60.4}, "isochoric_heat_capacity_J_per_K_mol_atoms": {"50 K": 6.7, "100 K": 13.8, "200 K": 20.6, "298 K": 22.8, "600 K": 24.4, "1000 K": 24.7}, "isochoric_specific_heat_at_298_K_J_per_g_K": 0.463, "mean_on_site_force_constant_N_per_m": {"Cu": 69, "As": 206, "S": 136}, "rms_displacement_along_one_axis_at_298_K_Å": {"Cu": 0.119, "As": 0.083, "S": 0.094}, "rms_displacement_along_one_axis_at_0_K_Å": {"Cu": 0.052, "As": 0.04, "S": 0.051}, "rms_displacement_by_axis_at_298_K_Å": {"Cu": {"c": 0.119, "perpendicular to c": 0.12}, "As": {"c": 0.082, "perpendicular to c": 0.083}, "S": {"c": 0.095, "perpendicular to c": 0.094}}}, "measured": ["Measured on Cu3AsS4 (enargite, Pmn21): heat capacity 198.1 J/(mol K) (natural mineral).", "Measured on Cu3AsS4 (phase not stated): heat capacity 201 J/(mol K) (298 K).", "Measured on Cu3AsS4 (Pmn21): heat capacity 190 J/(mol K) (298.15 K, quasi-adiabatic calorimetry).", "Measured on Cu3AsS4 (phase not stated): standard entropy 278 J/(mol K) (298 K, EMF).", "Measured on Cu3AsS4 (enargite, Pmn21): standard entropy 257.6 J/(mol K) (298.15 K).", "Measured on Cu3AsS4 (enargite, Pmn21): standard entropy 32.2 J/(K·mol of atoms) (298.15 K)."], "structure": {"cell": {"a": 5.259, "c": 10.481}, "sites": [["Cu", "2a", 0, 0, 0], ["Cu", "4d", 0, 0.5, 0.25], ["As", "2b", 0, 0, 0.5], ["S", "8i", 0.2531, 0.2531, 0.1258]], "relaxed_in": "r²SCAN", "starting_structure": "a calculated one from the Materials Cloud three-dimensional crystals database, as copied in the data set Massive Atomic Diversity"}, "ground_state": {"method": "r²SCAN", "program": "dft", "energy_above_hull_meV_per_atom": 22, "magnetic_order": "none"}, "notes_on_the_results": {"notes": ["The zone's boundary is listed only where a wave doubles the cell. The softest mode there has 78% of its kinetic energy on Cu and 22% on S, and moves the atoms mostly perpendicular to c. Cu moves furthest.", "It's calculated as a metal, without LO–TO splitting, so if the real crystal has a gap, the top of each band of modes may be too low."]}, "run_times": {"this_property": ["r²SCAN single point (8 atoms, 600 k-points): 19 s on 4 vCPUs (AMD EPYC).", "r²SCAN single point, 34 runs: from 13 s (8 atoms, 600 k-points) to 42 s (16 atoms, 300 k-points) on 16 vCPUs, summing to 17 min.", "phonopy, phonon spectrum and thermal properties from given force constants (8 atoms): 1 s on 4 vCPUs (AMD EPYC).", "phonopy, phonon density of states from given force constants (8 atoms): 1 s on 4 vCPUs (AMD EPYC).", "phonopy, phonon dispersion from given force constants (8 atoms): 1 s on 4 vCPUs (AMD EPYC).", "Together these used 4.6 vCPU-hours."]}}